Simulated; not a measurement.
{"material": "amorphous SiO₂/largely crystalline HfO₂ with an oxide layer of 75% Pm and 25% Pb", "family": "dipole layers between amorphous silica and largely crystalline hafnia", "design": {"dopant": "Pm", "codopant": "Pb", "share": 25}, "added_cations_1e14_per_cm2": {"Pb": 1.81, "Pm": 5.44}, "method": "Learned potentials made this structure. NEP89 quenched the two films, and PET-MAD relaxed them, and then, with every mass set to 25 u, melted the middle of the stack at 5000 K, held it at 3200 K for 4.5 ps, cooled it to 1400 K in 9 ps and then to 100 K, and relaxed it. r²SCAN in our DFT code at 500 eV (PAW, Γ point, dipole correction) then relaxed it for up to 12 steps, towards 0.12 eV/Å. Atoms tagged 0 stayed where the potentials put them, and those tagged 2 moved as one body. The undoped stacks' and crystalline oxides' values were calculated beforehand in our DFT code, with the same PAW files. A threshold shift is the vacuum step of a blank, which is the same stack with a layer of HfO₂, less this stack's. The learned potential is poor for open 4f shells, so it melted La in place of Pm, and only the DFT relaxation tells the two apart. There Pm is trivalent, with its 4f electrons held in the core, so their levels are left out of the gap.", "check_against_measurements": "This method missed its check: for six elements, differences between mean shifts were 0.32 V off, where 0.25 was allowed and predicting no change gives 0.44. That supports a large change's direction, and not its size. The other quantities are unchecked. No measured shift was compared for Pb. No measured shift was compared for Pm.", "limits": "There is no silicon channel, gate metal or fixed charge, and the layer was put at the interface by hand. The potentials have no explicit long-range electrostatics. PET-MAD's energies favour large dipoles more than r²SCAN's do, so it probably exaggerates differences between layers. The slab's free faces can set its gap. The melt's height is fixed by an assumed volume for each oxide, which the added thickness mostly repeats.", "note": "This is one small glass. Its step scatters from glass to glass by 0.6 to 1.2 V, depending on the layer, so only the mean of many is a prediction. A state's shares are as our DFT code divides it among the atoms, and another division would give other shares.", "caution": "Some of these results are doubtful; see the notes after them.", "zero_of_the_shifts": "The blank only adds HfO₂ to HfO₂, which should shift nothing, yet its vacuum step lies 0.26 ± 0.05 V from that of the stack with no layer, for an unknown cause. So the zero of these shifts is unsure by about that much, and those from the blank were mostly more negative than the measured ones.", "threshold_shift_of_all_cells_V": {"mean": -0.621, "standard_error": 0.069, "cells": 128, "mean_from_the_stack_with_no_layer": -0.356}, "r2SCAN": {"vacuum_step_hafnia_less_silica_eV": -1.073, "slab_gap_eV": 3.817, "highest_filled_state_shares": {"Si": 0.0, "O": 0.95, "Hf": 0.03, "Pb": 0.0, "Pm": 0.01}, "lowest_empty_state_shares": {"Si": 0.03, "O": 0.42, "Hf": 0.05, "Pb": 0.49, "Pm": 0.02}, "threshold_shift_V": -0.949, "largest_force_left_eV_per_angstrom": 0.114, "dopants": {"Pb": {"effective_coordination_number": 3.42, "oxygen_bond_angstrom": 2.406, "share_of_its_oxygens_on_Si": 1.0, "share_of_its_oxygens_on_Hf": 0.0}, "Pm": {"effective_coordination_number": 4.9, "oxygen_bond_angstrom": 2.341, "share_of_its_oxygens_on_Si": 0.64, "share_of_its_oxygens_on_Hf": 0.4}}, "Si_O_Si_bridges": 40, "oxygens_on_one_Si": 17, "O_O_bonds": 0}, "structure_from_the_learned_potentials": {"cell_angstrom": [10.5, 10.5, 30.0], "elements": "Si O Si O Si O Si Si O O O Si O Si O O O Si O O O O Si O Si O O O O Si O O O O O O Si Si Si Si Si O O O O O Si O O O O O O O O O Si O O O Si Si O O O Si O Si O O Si Si O O Hf Hf O O Hf O Hf O O O O Hf Hf O Hf O Hf O O Hf O O O O O Hf O Hf O O O O Hf O O O O Hf O O Hf O O Hf Hf O O Hf O Hf Hf O Hf O O O Hf O O O Hf O O O O O O Hf Hf O Pb O O Pm Pm Pm O Pb O O O O O Pm O O Pm Pm O", "tags": "0101000011111101111111011001100100101110100001111000001000010100110100101212211221211221122211122111212111112212111122111222121212212212221212221111111111111111111", "positions_angstrom": [[3.743, 9.258, 7.527], [9.174, 2.955, 12.412], [0.996, 9.025, 6.686], [5.606, 2.901, 11.388], [5.669, 6.847, 7.693], [3.729, 0.395, 7.741], [1.188, 6.043, 6.366], [9.689, 3.949, 6.135], [0.901, 9.988, 10.613], [2.076, 2.184, 15.254], [10.201, 5.176, 12.41], [8.704, 1.633, 9.543], [1.061, 7.369, 10.266], [9.272, 4.244, 11.345], [6.398, 7.084, 9.118], [1.488, 7.775, 15.825], [6.37, 1.561, 13.534], [2.556, 7.232, 14.752], [0.118, 4.522, 10.189], [8.933, 0.5, 10.707], [9.942, 2.268, 14.779], [1.32, 2.545, 12.848], [3.985, 4.706, 6.488], [9.342, 8.78, 11.918], [2.572, 1.867, 13.701], [5.349, 4.508, 5.562], [6.988, 3.467, 7.396], [8.652, 3.126, 10.107], [8.893, 8.183, 16.478], [10.188, 5.199, 8.801], [9.614, 4.097, 7.762], [10.195, 0.525, 12.923], [8.946, 6.193, 9.085], [3.477, 3.138, 6.726], [6.026, 4.04, 13.96], [4.702, 2.614, 8.808], [5.498, 2.836, 13.012], [3.532, 9.43, 12.79], [5.014, 3.656, 10.05], [4.295, 1.884, 7.423], [10.276, 2.132, 13.202], [2.595, 9.152, 6.378], [4.532, 5.652, 7.738], [8.241, 4.316, 5.43], [0.747, 9.041, 8.296], [3.893, 2.7, 13.38], [0.582, 2.414, 15.961], [8.001, 5.387, 11.197], [1.688, 6.583, 13.521], [8.18, 1.117, 6.391], [0.695, 7.567, 6.019], [9.844, 1.242, 8.401], [0.072, 10.287, 6.198], [0.232, 5.026, 5.549], [2.867, 8.728, 11.477], [2.716, 5.594, 5.963], [6.854, 4.629, 6.244], [5.634, 1.477, 6.611], [7.288, 1.22, 8.802], [3.732, 4.5, 10.484], [9.772, 1.103, 6.749], [10.099, 10.166, 11.552], [5.046, 8.304, 7.191], [3.22, 8.6, 8.92], [6.263, 4.609, 9.537], [7.327, 5.776, 9.757], [6.85, 6.189, 6.754], [1.948, 8.72, 10.062], [0.929, 5.877, 7.977], [10.278, 2.436, 5.951], [7.483, 8.787, 15.998], [7.044, 1.832, 7.306], [6.608, 10.485, 19.555], [3.1, 3.074, 22.558], [5.196, 1.369, 18.91], [1.851, 6.565, 24.144], [5.954, 4.82, 24.568], [1.815, 4.993, 20.914], [2.758, 10.082, 20.414], [0.704, 4.816, 24.57], [1.852, 3.068, 24.144], [4.132, 1.309, 20.832], [8.349, 3.067, 22.558], [6.966, 4.887, 20.948], [9.41, 10.203, 18.824], [9.763, 8.316, 23.04], [7.101, 3.068, 24.144], [6.342, 8.513, 17.159], [2.678, 3.099, 20.482], [0.707, 8.316, 24.564], [4.514, 8.32, 23.04], [5.628, 10.069, 22.754], [4.33, 4.784, 20.863], [5.65, 4.614, 19.209], [1.577, 1.335, 20.779], [0.706, 1.318, 24.567], [8.348, 6.571, 22.557], [9.241, 1.392, 20.815], [0.464, 3.972, 16.477], [5.584, 8.666, 19.002], [3.147, 4.821, 24.516], [8.117, 6.42, 20.361], [0.377, 6.564, 22.754], [4.043, 3.173, 18.915], [4.349, 8.453, 20.87], [7.585, 5.364, 18.642], [8.348, 9.886, 20.376], [9.228, 3.065, 18.672], [0.379, 3.068, 22.754], [3.098, 10.067, 22.556], [9.912, 6.42, 18.693], [9.764, 4.816, 23.041], [9.59, 8.055, 20.89], [8.047, 4.508, 16.09], [0.282, 1.38, 19.106], [4.12, 10.061, 18.808], [8.398, 1.321, 24.516], [1.85, 10.066, 24.141], [0.632, 6.45, 20.32], [5.019, 6.664, 19.117], [6.584, 2.756, 19.55], [9.764, 1.318, 23.04], [5.956, 1.318, 24.569], [7.1, 6.569, 24.143], [8.259, 3.265, 20.468], [3.148, 8.318, 24.514], [3.443, 6.617, 20.418], [3.148, 1.32, 24.509], [5.621, 1.593, 17.039], [8.395, 4.819, 24.512], [4.514, 4.819, 23.041], [9.588, 4.948, 20.893], [8.399, 8.319, 24.516], [8.348, 10.07, 22.559], [9.257, 4.731, 17.574], [5.628, 3.068, 22.756], [3.099, 6.568, 22.557], [5.957, 8.321, 24.567], [5.173, 4.733, 17.228], [0.375, 10.067, 22.754], [7.165, 8.15, 20.164], [4.516, 1.318, 23.038], [7.102, 10.068, 24.145], [5.627, 6.57, 22.753], [9.337, 8.534, 9.266], [2.742, 0.31, 13.295], [7.59, 10.32, 15.426], [5.986, 5.841, 15.443], [7.117, 9.878, 13.112], [0.323, 8.65, 17.574], [1.502, 10.247, 18.86], [9.918, 6.944, 13.674], [1.832, 8.066, 20.577], [2.203, 6.294, 18.782], [0.266, 1.293, 17.03], [1.445, 3.078, 18.889], [3.543, 6.104, 15.402], [2.785, 4.628, 17.227], [3.46, 8.412, 14.064], [5.067, 9.713, 12.471], [1.967, 5.554, 11.446], [7.199, 2.208, 15.683], [6.982, 7.958, 14.644]]}, "structure_after_r2SCAN": {"cell_angstrom": [10.5, 10.5, 30.0], "elements": "Si O Si O Si O Si Si O O O Si O Si O O O Si O O O O Si O Si O O O O Si O O O O O O Si Si Si Si Si O O O O O Si O O O O O O O O O Si O O O Si Si O O O Si O Si O O Si Si O O Hf Hf O O Hf O Hf O O O O Hf Hf O Hf O Hf O O Hf O O O O O Hf O Hf O O O O Hf O O O O Hf O O Hf O O Hf Hf O O Hf O Hf Hf O Hf O O O Hf O O O Hf O O O O O O Hf Hf O Pb O O Pm Pm Pm O Pb O O O O O Pm O O Pm Pm O", "tags": "0101000011111101111111011001100100101110100001111000001000010100110100101212211221211221122211122111212111112212111122111222121212212212221212221111111111111111111", "positions_angstrom": [[3.743, 9.258, 7.527], [9.47, 2.98, 12.373], [0.996, 9.025, 6.686], [5.834, 2.881, 11.267], [5.669, 6.847, 7.693], [3.729, 0.395, 7.741], [1.188, 6.043, 6.366], [9.689, 3.949, 6.135], [1.016, 9.998, 10.582], [2.529, 2.196, 15.099], [10.286, 5.273, 12.378], [8.712, 1.653, 9.552], [1.139, 7.375, 10.306], [9.358, 4.297, 11.351], [6.398, 7.084, 9.118], [1.934, 7.56, 15.749], [6.766, 1.489, 13.33], [2.991, 7.106, 14.619], [0.165, 4.528, 10.171], [9.021, 0.532, 10.72], [10.392, 2.396, 14.691], [1.696, 2.594, 12.707], [3.985, 4.706, 6.488], [9.464, 8.884, 11.966], [2.959, 1.878, 13.546], [5.349, 4.508, 5.562], [6.988, 3.467, 7.396], [8.684, 3.143, 10.13], [9.536, 8.351, 16.203], [10.188, 5.199, 8.801], [9.614, 4.097, 7.762], [10.505, 0.615, 12.858], [8.946, 6.193, 9.085], [3.477, 3.138, 6.726], [6.515, 3.94, 13.82], [4.702, 2.614, 8.808], [5.878, 2.772, 12.88], [3.823, 9.399, 12.694], [5.078, 3.652, 10.035], [4.295, 1.884, 7.423], [10.653, 2.213, 13.101], [2.595, 9.152, 6.378], [4.532, 5.652, 7.738], [8.241, 4.316, 5.43], [0.747, 9.041, 8.296], [4.304, 2.68, 13.308], [1.089, 2.51, 15.831], [8.029, 5.389, 11.196], [2.1, 6.427, 13.416], [8.18, 1.117, 6.391], [0.695, 7.567, 6.019], [9.844, 1.242, 8.401], [0.072, 10.287, 6.198], [0.232, 5.026, 5.549], [3.003, 8.726, 11.465], [2.716, 5.594, 5.963], [6.854, 4.629, 6.244], [5.634, 1.477, 6.611], [7.288, 1.22, 8.802], [3.807, 4.468, 10.546], [9.772, 1.103, 6.749], [10.24, 10.238, 11.538], [5.046, 8.304, 7.191], [3.22, 8.6, 8.92], [6.287, 4.632, 9.483], [7.35, 5.781, 9.754], [6.85, 6.189, 6.754], [2.042, 8.713, 10.118], [0.929, 5.877, 7.977], [10.278, 2.436, 5.951], [8.057, 8.841, 15.802], [7.044, 1.832, 7.306], [7.279, 10.592, 19.352], [3.773, 3.164, 22.341], [5.888, 1.476, 18.667], [2.524, 6.655, 23.927], [6.627, 4.91, 24.351], [2.468, 5.045, 20.726], [3.42, 10.159, 20.17], [1.378, 4.906, 24.354], [2.525, 3.158, 23.927], [4.8, 1.416, 20.604], [9.022, 3.157, 22.341], [7.626, 4.986, 20.758], [10.063, 10.23, 18.624], [10.436, 8.406, 22.823], [7.774, 3.158, 23.928], [7.008, 8.609, 17.031], [3.362, 3.158, 20.263], [1.38, 8.406, 24.348], [5.187, 8.41, 22.823], [6.301, 10.159, 22.538], [4.986, 4.845, 20.647], [6.3, 4.715, 18.984], [2.241, 1.393, 20.568], [1.38, 1.408, 24.35], [9.021, 6.661, 22.341], [9.908, 1.481, 20.589], [1.07, 4.075, 16.31], [6.243, 8.775, 18.852], [3.82, 4.911, 24.299], [8.742, 6.536, 20.196], [1.05, 6.654, 22.538], [4.705, 3.265, 18.666], [4.981, 8.565, 20.664], [8.244, 5.481, 18.459], [9.0, 9.981, 20.178], [9.901, 3.222, 18.478], [1.052, 3.158, 22.537], [3.771, 10.157, 22.34], [10.63, 6.526, 18.396], [10.437, 4.906, 22.824], [10.257, 8.121, 20.668], [8.566, 4.55, 15.867], [0.933, 1.429, 18.912], [4.791, 10.173, 18.584], [9.071, 1.411, 24.299], [2.523, 10.156, 23.924], [1.297, 6.478, 20.07], [5.741, 6.767, 19.0], [7.24, 2.863, 19.362], [10.437, 1.408, 22.823], [6.629, 1.408, 24.353], [7.773, 6.659, 23.926], [8.917, 3.374, 20.249], [3.822, 8.408, 24.298], [4.114, 6.689, 20.214], [3.821, 1.41, 24.292], [6.365, 1.762, 16.825], [9.068, 4.909, 24.296], [5.187, 4.909, 22.824], [10.244, 5.066, 20.671], [9.072, 8.409, 24.299], [9.021, 10.16, 22.342], [9.824, 4.844, 17.327], [6.301, 3.158, 22.539], [3.772, 6.658, 22.341], [6.63, 8.411, 24.35], [5.75, 4.916, 17.048], [1.048, 10.157, 22.537], [7.799, 8.274, 20.05], [5.189, 1.408, 22.822], [7.775, 10.158, 23.928], [6.3, 6.66, 22.536], [9.41, 8.532, 9.35], [3.091, 0.323, 13.151], [8.05, 10.344, 15.146], [6.498, 5.78, 15.182], [7.378, 9.797, 13.003], [0.896, 8.672, 17.428], [2.139, 10.287, 18.623], [10.32, 7.018, 13.784], [2.488, 8.112, 20.288], [2.943, 6.252, 18.575], [0.768, 1.37, 16.868], [2.146, 3.096, 18.647], [4.092, 6.043, 15.183], [3.403, 4.64, 17.075], [3.748, 8.408, 13.98], [5.351, 9.579, 12.3], [1.999, 5.517, 11.376], [7.788, 2.255, 15.296], [7.494, 7.903, 14.532]]}, "notes_on_the_results": {"known_limit": "Where our DFT code holds a lanthanide's 4f shell in the core, it uses pslibrary's PAW files with an added f projector. That projector was set by agreement with VASP, so a repeat in VASP isn't wholly independent. "}, "run_times": ["melt and quench of 2 cells with the learned potential PET-MAD, 64 runs (163 atoms): 2,333 to 4,987 s each on 4 vCPUs (AMD EPYC, Intel Xeon).", "r²SCAN relaxation in our DFT code, 128 runs (163 atoms): 156 to 1,598 s each on 16 vCPUs (AMD EPYC, Intel Xeon).", "HSE06 single point in our DFT code, 4 runs (163 atoms): 1,265 to 1,348 s each on 16 vCPUs (AMD EPYC, Intel Xeon)."]}